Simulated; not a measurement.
{"formula": "Sc3Ni2Ga", "space_group": "P4/mmm", "property": "Bader charges", "method": {"name": "r²SCAN, with Bader's analysis of the density", "program": "our DFT code", "known_error": "In our tests on over 100 crystals, our DFT code's and VASP's mean charges of an element differed by 0.01 e in the median, and by about 0.3 e at most, in perchlorates, where our DFT code's match a calculation with all the electrons."}, "notes": ["A Bader charge is not an oxidation state: in a salt it's usually smaller, and in an alloy it also counts how the atoms share the space.", "Our own script averages the atoms' charges, and gives any maximum of the density on a bond between two like atoms of a non-metal or metalloid to those atoms.", "Electrons between the atoms, as in an electride, count as an atom's unless the density has a maximum there."], "values": {"mean_charges_e": {"Sc": 1.47, "Ni": -1.55, "Ga": -1.31}, "mean_basin_volumes_Å3": {"Sc": 11.2, "Ni": 21.0, "Ga": 24.2}}, "structure": {"cell": {"a": 3.193, "c": 9.792}, "sites": [["Sc", "1a", 0, 0, 0], ["Sc", "2g", 0, 0, 0.3154], ["Ni", "2h", 0.5, 0.5, 0.163], ["Ga", "1d", 0.5, 0.5, 0.5]], "relaxed_in": "r²SCAN", "starting_structure": "a calculated one from the Alexandria database"}, "ground_state": {"method": "r²SCAN", "program": "our DFT code", "energy_above_hull_meV_per_atom": 23, "magnetic_order": "none"}, "run_times": {"this_property": ["Our DFT code, r²SCAN single point with Bader charges (6 atoms, 864 k-points): 13 s on 4 vCPUs (AMD EPYC)."]}}